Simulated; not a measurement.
{"material": "amorphous Y₀.₆Ta₀.₄O₁.₉ on GaN", "family": "amorphous insulators on GaN and silicon carbide", "design": {"channel": "GaN", "host": "Y", "guest": "Ta", "share": 0.4, "nitrogen": 0}, "what": "one cell of amorphous Y₀.₆Ta₀.₄O₁.₉", "formula": "Ta14Y20O65", "method": "Quenched from the melt with the learned potential PET-MAD, which also gave the vibrations, and relaxed with its cell in r²SCAN (our DFT code). The gap with vibrations is from one snapshot, so its difference from the gap at rest is noisy. A gap is at Γ. It passes over one filled level for every 20 anions, and up to as many empty ones that are spread over fewer than ten atoms. The optical permittivity is from r²SCAN in VASP.", "check_against_measurements": {"summary": "Barriers for holes were compared with 18 photoemission values from three groups, mostly of simple oxides on GaN. A change of insulator within one group's values was 0.63 eV off, against 1.03 eV for predicting no change, but among the metal oxides alone it was hardly better than predicting no change. Barriers for electrons failed the same check (1.6 eV off, no better than no change), and oxynitrides, the interface's own dipole and the other properties are unchecked.", "properties": {"barrier for holes": {"bar": "missed, with an error in a change of 0.63 eV, where 0.5 was allowed and predicting no change gives 1.03", "least_change_taken_as_resolved": "0.65 eV"}}, "failed": {"barrier for electrons": "an error in a change of 1.63 eV, against a bar of 0.50 and 1.60 for predicting no change"}}, "known_limit": "Against 12 measured cases on GaN and SiC, ten of this method's conduction edges were within about 0.8 eV, as often high as low. MgO's was about 3 eV too low, and that of an oxide of Al and Ti 1.5 eV too high. So a change in the barrier for electrons between insulators was no better than predicting none.", "caveats": ["By our own rule, a cell is partly crystallised if its cations' strongest Bragg peak is over half a perfect crystal's. Glassy ones have 0.15 to 0.4 of it, and some lie between.", "The hybrid's gaps of these glasses can miss those of real films by about 2 eV either way. Silica's is 9.9 eV against a measured 8.9 (Afanas'ev and Stesmans, 2000), and MgO's barriers on GaN are 2.3 eV for holes and 0.1 for electrons, against a measured 1.2 and 2.8 (Supardan and colleagues, 2019)."], "quench_ps": 13.8, "partly_crystallised": false, "density_g_cm3": 6.299, "optical_permittivity_zz": 3.926, "gap_ev": {"r2scan": 4.225, "hse06": 5.3, "dielectric_dependent_pbe0": 6.115, "dielectric_dependent_pbe0_with_vibrations": 5.709}, "cations": {"Ta": {"anions_around": 6.0, "median_bond_angstrom": 1.991}, "Y": {"anions_around": 6.85, "median_bond_angstrom": 2.326}}, "largest_force_left_ev_angstrom": 0.032, "structure_from_learned_potential": {"lattice_angstrom": [[11.235, 0.0, 0.0], [0.0, 11.235, 0.0], [0.0, 0.0, 11.235]], "sites_fractional": [["Ta", 0.9584, 0.7205, 0.1239], ["O", 0.2892, 0.3567, 0.2956], ["O", 0.8793, 0.2149, 0.0121], ["O", 0.816, 0.6315, 0.1743], ["Ta", 0.536, 0.9365, 0.1148], ["Y", 0.9105, 0.0979, 0.4507], ["Y", 0.3462, 0.2178, 0.1523], ["Y", 0.1183, 0.174, 0.9385], ["O", 0.0093, 0.434, 0.6087], ["O", 0.0142, 0.2752, 0.7903], ["O", 0.9156, 0.9927, 0.6368], ["Y", 0.8501, 0.1432, 0.7664], ["O", 0.9601, 0.6038, 0.9898], ["O", 0.0075, 0.028, 0.848], ["O", 0.9874, 0.9229, 0.4299], ["Y", 0.6092, 0.4087, 0.8502], ["Y", 0.633, 0.6139, 0.0877], ["O", 0.6741, 0.0859, 0.6812], ["Ta", 0.5949, 0.0213, 0.8166], ["O", 0.1528, 0.249, 0.1438], ["O", 0.2882, 0.6168, 0.2928], ["O", 0.0565, 0.7578, 0.8141], ["O", 0.4015, 0.0314, 0.186], ["O", 0.1786, 0.6318, 0.5104], ["Y", 0.0911, 0.761, 0.3942], ["Ta", 0.5868, 0.2924, 0.3697], ["O", 0.5353, 0.91, 0.3231], ["O", 0.4384, 0.0925, 0.745], ["Y", 0.8439, 0.9884, 0.062], ["Ta", 0.1758, 0.28, 0.3976], ["Ta", 0.0411, 0.9084, 0.7328], ["O", 0.8429, 0.1367, 0.244], ["O", 0.2033, 0.4741, 0.7374], ["O", 0.2634, 0.8542, 0.3193], ["Ta", 0.2783, 0.7196, 0.1651], ["Ta", 0.374, 0.9717, 0.3494], ["O", 0.6786, 0.5092, 0.685], ["Y", 0.6282, 0.5801, 0.4855], ["O", 0.6878, 0.7697, 0.5295], ["O", 0.7696, 0.9552, 0.4455], ["Ta", 0.9853, 0.2003, 0.1786], ["O", 0.1251, 0.7877, 0.1351], ["O", 0.5114, 0.4187, 0.4449], ["O", 0.4297, 0.3594, 0.7793], ["O", 0.423, 0.787, 0.1226], ["Y", 0.0823, 0.6137, 0.6713], ["Y", 0.1467, 0.4533, 0.1658], ["O", 0.6915, 0.4301, 0.0297], ["O", 0.5813, 0.1508, 0.4504], ["O", 0.7175, 0.6648, 0.9018], ["O", 0.9101, 0.5457, 0.7726], ["O", 0.6216, 0.6268, 0.2961], ["Y", 0.8837, 0.4962, 0.3133], ["O", 0.2614, 0.5925, 0.0581], ["O", 0.8437, 0.2573, 0.5891], ["Y", 0.3143, 0.4854, 0.9011], ["Ta", 0.8349, 0.4164, 0.6467], ["O", 0.3029, 0.1294, 0.9739], ["O", 0.6575, 0.8171, 0.1155], ["O", 0.2403, 0.2207, 0.767], ["O", 0.7327, 0.3433, 0.3071], ["O", 0.2931, 0.1242, 0.389], ["O", 0.1884, 0.9554, 0.6868], ["O", 0.4667, 0.6252, 0.5865], ["O", 0.9468, 0.3763, 0.1592], ["O", 0.8909, 0.8523, 0.2049], ["Y", 0.5731, 0.6831, 0.7443], ["O", 0.6536, 0.0561, 0.1208], ["Ta", 0.1311, 0.3289, 0.6766], ["Ta", 0.4032, 0.2164, 0.8643], ["O", 0.8023, 0.4833, 0.4942], ["Ta", 0.8737, 0.6984, 0.8576], ["O", 0.1118, 0.1958, 0.5582], ["Y", 0.9283, 0.4082, 0.9462], ["O", 0.2532, 0.3563, 0.5356], ["O", 0.7876, 0.3379, 0.8007], ["O", 0.5682, 0.8795, 0.7299], ["Y", 0.5976, 0.9655, 0.5389], ["O", 0.5713, 0.1979, 0.9044], ["O", 0.4011, 0.9586, 0.5162], ["Y", 0.2913, 0.0934, 0.6082], ["O", 0.0271, 0.0648, 0.0907], ["O", 0.8367, 0.785, 0.7155], ["O", 0.0263, 0.7871, 0.5923], ["O", 0.1239, 0.3954, 0.971], ["O", 0.0673, 0.3994, 0.3617], ["O", 0.0528, 0.1665, 0.3372], ["O", 0.5044, 0.953, 0.9545], ["Ta", 0.8618, 0.8334, 0.536], ["O", 0.9001, 0.8175, 0.9802], ["O", 0.496, 0.5771, 0.8923], ["Y", 0.7216, 0.7948, 0.3025], ["O", 0.5275, 0.2633, 0.2185], ["O", 0.0352, 0.6118, 0.2428], ["Y", 0.3353, 0.5313, 0.4715], ["O", 0.8844, 0.7096, 0.4199], ["O", 0.7469, 0.0165, 0.8898], ["Y", 0.706, 0.2533, 0.1166], ["O", 0.3907, 0.3381, 0.0025]]}, "structure_after_r2scan": {"lattice_angstrom": [[11.59, 0.142, -0.1], [0.142, 11.014, -0.129], [-0.1, -0.129, 11.055]], "sites_fractional": [["Ta", 0.9549, 0.7254, 0.1256], ["O", 0.3139, 0.3701, 0.3148], ["O", 0.8529, 0.2056, 0.9931], ["O", 0.8246, 0.6369, 0.1932], ["Ta", 0.5344, 0.9418, 0.1104], ["Y", 0.8798, 0.1134, 0.4238], ["Y", 0.3579, 0.2314, 0.1526], ["Y", 0.1197, 0.1465, 0.9142], ["O", 0.0046, 0.4323, 0.5912], ["O", 0.0166, 0.2746, 0.7881], ["O", 0.9141, 0.9895, 0.6332], ["Y", 0.8397, 0.1393, 0.7618], ["O", 0.9512, 0.5944, 0.9945], ["O", 0.973, 0.0197, 0.8602], ["O", 0.9717, 0.9125, 0.4099], ["Y", 0.6131, 0.3987, 0.8412], ["Y", 0.6424, 0.6042, 0.0831], ["O", 0.6584, 0.0944, 0.6708], ["Ta", 0.5893, 0.0293, 0.8116], ["O", 0.1788, 0.2437, 0.2094], ["O", 0.2838, 0.6255, 0.2789], ["O", 0.0635, 0.7484, 0.8151], ["O", 0.4153, 0.0462, 0.1954], ["O", 0.1978, 0.6378, 0.5114], ["Y", 0.1131, 0.7666, 0.3919], ["Ta", 0.5664, 0.2615, 0.3792], ["O", 0.5338, 0.8958, 0.3258], ["O", 0.4277, 0.0963, 0.7447], ["Y", 0.862, 0.0042, 0.0457], ["Ta", 0.1821, 0.2747, 0.3971], ["Ta", 0.0379, 0.9036, 0.7437], ["O", 0.8684, 0.126, 0.2183], ["O", 0.1825, 0.486, 0.7508], ["O", 0.2686, 0.8658, 0.3095], ["Ta", 0.268, 0.7392, 0.1537], ["Ta", 0.3824, 0.9763, 0.3568], ["O", 0.6834, 0.509, 0.6777], ["Y", 0.6306, 0.5723, 0.4742], ["O", 0.7167, 0.7576, 0.5049], ["O", 0.7628, 0.9578, 0.4422], ["Ta", 0.0067, 0.2196, 0.1741], ["O", 0.1137, 0.8037, 0.1347], ["O", 0.5236, 0.4042, 0.4606], ["O", 0.429, 0.3743, 0.7797], ["O", 0.3999, 0.8106, 0.1044], ["Y", 0.0698, 0.6244, 0.6442], ["Y", 0.1805, 0.4653, 0.1812], ["O", 0.7026, 0.4225, 0.0198], ["O", 0.5117, 0.1165, 0.4361], ["O", 0.7281, 0.6687, 0.8888], ["O", 0.9106, 0.5324, 0.7685], ["O", 0.6196, 0.6183, 0.2828], ["Y", 0.9169, 0.5075, 0.3315], ["O", 0.2466, 0.6056, 0.0429], ["O", 0.8498, 0.2501, 0.5848], ["Y", 0.3313, 0.5178, 0.8846], ["Ta", 0.8365, 0.415, 0.6385], ["O", 0.3052, 0.1401, 0.9768], ["O", 0.6367, 0.8044, 0.1087], ["O", 0.2419, 0.234, 0.766], ["O", 0.7223, 0.2438, 0.3627], ["O", 0.2841, 0.1202, 0.4022], ["O", 0.174, 0.9915, 0.7559], ["O", 0.4792, 0.6305, 0.5804], ["O", 0.8925, 0.363, 0.1857], ["O", 0.8756, 0.8597, 0.1956], ["Y", 0.5804, 0.6803, 0.7437], ["O", 0.6556, 0.051, 0.1285], ["Ta", 0.1264, 0.3372, 0.6753], ["Ta", 0.3914, 0.2286, 0.8618], ["O", 0.7975, 0.4705, 0.4798], ["Ta", 0.882, 0.6884, 0.8547], ["O", 0.1265, 0.1974, 0.5586], ["Y", 0.9027, 0.3934, 0.9534], ["O", 0.2432, 0.3733, 0.538], ["O", 0.7848, 0.3343, 0.7897], ["O", 0.5754, 0.8783, 0.7221], ["Y", 0.5951, 0.9492, 0.5342], ["O", 0.5563, 0.2055, 0.9014], ["O", 0.3931, 0.9387, 0.5238], ["Y", 0.2795, 0.0755, 0.6191], ["O", 0.0459, 0.0799, 0.0816], ["O", 0.8733, 0.7777, 0.7039], ["O", 0.0738, 0.8273, 0.5902], ["O", 0.0681, 0.3261, 0.0385], ["O", 0.0891, 0.4164, 0.3468], ["O", 0.035, 0.1924, 0.3501], ["O", 0.5035, 0.9617, 0.9482], ["Ta", 0.8775, 0.8403, 0.5261], ["O", 0.9065, 0.8154, 0.9751], ["O", 0.5124, 0.5801, 0.8983], ["Y", 0.7149, 0.7981, 0.2916], ["O", 0.5371, 0.2819, 0.2145], ["O", 0.046, 0.6215, 0.2402], ["Y", 0.3437, 0.5263, 0.4632], ["O", 0.9436, 0.6817, 0.4694], ["O", 0.7346, 0.0162, 0.8834], ["Y", 0.7249, 0.2507, 0.141], ["O", 0.354, 0.3634, 0.0012]]}, "run_times": ["r²SCAN and HSE06 on the channel's crystal in our DFT code (4 atoms): 11 s on 16 vCPUs (Intel Xeon).", "melt, quench and vibrations of the glass with PET-MAD, 6 runs (99 atoms): 1,949 to 2,070 s each on 4 vCPUs (AMD EPYC).", "r²SCAN relaxation of the glass in our DFT code, 6 runs (99 atoms): 254 to 506 s each on 16 vCPUs (AMD EPYC).", "levels of the glass in our DFT code, once with HSE06 and twice with dielectric-dependent PBE0, 6 runs (99 atoms): 186 to 446 s each on 16 vCPUs (AMD EPYC, Intel Xeon).", "melt and quench of the insulator on the channel with PET-MAD, 10 runs (281 atoms): 1,383 to 4,446 s each on 16 vCPUs (AMD EPYC).", "r²SCAN relaxation of the stack in our DFT code, 10 runs (371 atoms): 373 to 1,500 s each on 16 vCPUs (AMD EPYC, Intel Xeon)."]}